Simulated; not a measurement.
{"formula": "ScNiPdAu", "space_group": "I-4m2", "property": "electric field gradients and quadrupole couplings", "method": {"name": "r²SCAN", "program": "our DFT code", "known_error": "These runs use's own PAW data, which differ from the ground state's."}, "notes": ["The gradients are for atoms at rest. Vzz is the tensor's principal value of largest size. A coupling is the size of eQVzz/h, for the isotope's tabulated quadrupole moment Q (Stone, IAEA, INDC(NDS)-0833, 2021).", "Spin–orbit coupling is left out, which can move the gradients at and beside Au. In our tests it moved some heavy elements' by next to nothing, and Bi's in Bi₂Se₃ by over half."], "caution": "Some of these results are doubtful; see the notes after them.", "values": {"sites": {"Sc": {"Vzz_1e21_V_per_m2": -0.61, "asymmetry": 0.0, "isotope": "45Sc", "quadrupole_coupling_size_MHz": 3.26, "highest_NQR_line_MHz": 0.699}, "Ni": {"Vzz_1e21_V_per_m2": 4.26, "asymmetry": 0.0, "isotope": "61Ni", "quadrupole_coupling_size_MHz": 16.7, "highest_NQR_line_MHz": 8.34}, "Pd": {"Vzz_1e21_V_per_m2": 6.57, "asymmetry": 0.0, "isotope": "105Pd", "quadrupole_coupling_size_MHz": 105, "highest_NQR_line_MHz": 31.5}, "Au": {"Vzz_1e21_V_per_m2": -25.4, "asymmetry": 0.0, "Vzz_axis": "along c", "isotope": "197Au", "quadrupole_coupling_size_MHz": 336, "highest_NQR_line_MHz": 168}}}, "structure": {"cell": {"a": 4.008, "c": 7.672}, "sites": [["Sc", "2a", 0, 0, 0], ["Ni", "2c", 0, 0.5, 0.25], ["Pd", "2d", 0, 0.5, 0.75], ["Au", "2b", 0, 0, 0.5]], "relaxed_in": "r²SCAN", "starting_structure": "a calculated one from the Alexandria database"}, "ground_state": {"method": "r²SCAN", "program": "our DFT code", "energy_above_hull_meV_per_atom": 110, "magnetic_order": "none"}, "notes_on_the_results": {"notes": ["By Löwdin's projections in our DFT code, Au's d orbitals hold 9.64 electrons, and dxy + dx²−y² − (dxz + dyz)/2 − dz² is −0.04, with z along the axis of Vzz. These counts move charge from anions to cations, so they compare only between sites with like neighbours, and to about 0.03 electron. A positive imbalance makes Vzz more positive, but uneven p orbitals, which aren't counted, often outweigh it.", "The gradient at Pd is what is left of large parts that cancel. In our repeats of gradients over 0.3 × 10²¹ V/m² that passed our other checks, our DFT code's and VASP's sizes differed by over a quarter at 3 of 36 sites of Pd.", "The gradient at Au is less sure than the known error says. Those of linear gold(I) were 11 to 38% too small, and those of square-planar gold(III) up to 1.9 mm/s off, most of all where the measured one is near zero.", "The gradient at Ni is less sure than the known error says. In our repeats of gradients over 0.3 × 10²¹ V/m² that passed our other checks, our DFT code's and VASP's sizes differed by over a quarter at 17 of 48 sites of Ni, against 4% of the sites of most other elements.", "At Sc, Ni and Pd, a coarser mesh of k-points may change the gradient by up to a quarter, or by 0.04 × 10²¹ V/m² where it is small."]}, "run_times": {"this_property": ["Our DFT code, r²SCAN single point with electric field gradients (4 atoms, 16,000 k-points): 76 s on 4 vCPUs (Intel Xeon).", "Our DFT code, r²SCAN single point with electric field gradients on a coarser k-mesh as a check (4 atoms, 6,400 k-points): 81 s on 4 vCPUs (Intel Xeon).", "Our DFT code, r²SCAN single point (4 atoms, 3,456 k-points): 52 s on 4 vCPUs (Intel Xeon).", "Together these used 14 vCPU-minutes."]}}